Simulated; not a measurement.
{"formula": "HgTe", "space_group": "F-43m", "property": "the optical frequencies, with the atoms that move in each", "method": {"name": "lattice dynamics at Γ, starting from the crystal as relaxed in rev-vdW-DF2", "program": "VASP 6.6.1", "run_in": "rev-vdW-DF2", "as_run": ["VASP calculated the vibrations at Γ from displacements in rev-vdW-DF2, for the relaxed crystal."], "in_general": "The harmonic frequencies at the zone centre of the primitive cell are calculated in the ground state's own method and magnetic order, for a metal or an insulator. They leave out the longitudinal shift, anharmonicity and the rest of the zone, so they can't show that a crystal is stable. Against 15 or more crystals' measurements, r²SCAN's and HSE06's highest frequency was typically 2 or 3% off, more if soft. Our DFT code gives the force constants, or VASP the forces on displaced atoms, from which our own scripts take them. The scripts impose the crystal's symmetry and the acoustic sum rule, and find the modes."}, "notes": ["VASP calculated the vibrations at Γ from displacements in rev-vdW-DF2, for the relaxed crystal."], "values": {"lowest_optical_vibration_at_Γ_in_cm⁻¹": 102, "highest_vibration_at_Γ_without_the_longitudinal_shift_in_cm⁻¹": 102}, "structure": {"cell": {"a": 6.592}, "sites": [["Hg", "4a", 0, 0, 0], ["Te", "4c", 0.25, 0.25, 0.25]], "relaxed_in": "rev-vdW-DF2", "starting_structure": "a measured one from the Crystallography Open Database"}, "notes_on_the_results": {"notes": ["Optical vibrations at Γ in cm⁻¹: 102 (×3). Its kinetic energy is 61% Te and 39% Hg.", "Each element's frequency in cm⁻¹, if one of its atoms moved in every primitive cell, all in step, with the other atoms held, as a root mean square over sites and directions: Hg 64 and Te 80. The root mean square of all the frequencies at Γ, with the three acoustic ones as zero, is 72 cm⁻¹."]}, "run_times": {"this_calculation": ["VASP, rev-vdW-DF2 forces in one displaced cell for Γ phonons, 2 runs (2 atoms, 14×14×14 k-mesh): 1.7 to 1.9 min each on 16 vCPUs."]}}